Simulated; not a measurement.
{"formula": "CaSc2Se4", "space_group": "P2/m", "property": "Seebeck coefficient against doping and temperature", "of": {"carriers": "holes"}, "method": {"name": "Boltzmann equation at a constant relaxation time, on r²SCAN's bands with spin–orbit coupling and without rVV10", "program": "The DFT code and BoltzTraP2 26.3.1", "known_error": "In our tests on 18 doped crystals with gaps under 1 eV in r²SCAN, it missed 76 measured coefficients by 24 μV/K in the median, and nine in ten by under 100."}, "notes": ["BoltzTraP2 interpolated the bands from 321 k-points that symmetry leaves distinct, and misses further points near the edges by about 1 meV.", "Each mass is that of one parabolic band with as many holes and the same conductivity or Seebeck coefficient. Those are of the holes alone, and count the undoped crystal's own among them.", "The values without an axis are for grains of all orientations side by side. In so low a symmetry the axes are the conductivity's principal ones, which are found anew at each doping and temperature.", "While one sign of carrier conducts, the coefficient depends on how the relaxation time changes with energy, and not on its length. The second set of values has scattering in proportion to the density of states, which in doped crystals missed measurements by more, nearly always falling short, and sometimes had the wrong sign.", "Doping only moves the Fermi level in the static crystal's bands, which is crude at 10²¹ per cm³. Phonon drag and polarons are left out, and whether the crystal can be so doped or so heated isn't calculated."], "caution": "Some of these results are doubtful; see the notes after them.", "values": {"net_doping_per_cm3": [1e+18, 1e+19, 1e+20, 1e+21], "seebeck_coefficient_microvolt_per_K": {"300 K": [405, 217, 85, 33], "600 K": [523, 329, 165, 67], "900 K": [502, 406, 227, 98]}, "seebeck_coefficient_with_scattering_by_density_of_states_microvolt_per_K": {"300 K": [338, 153, 25, 4], "600 K": [436, 242, 75, 11], "900 K": [448, 306, 126, 22]}, "seebeck_coefficient_by_axis_microvolt_per_K": {"best conducting": {"300 K": [405, 216, 81, 26], "600 K": [517, 323, 156, 54], "900 K": [544, 394, 212, 112]}, "second": {"300 K": [404, 217, 89, 37], "600 K": [530, 336, 175, 76], "900 K": [485, 419, 241, 79]}, "third": {"300 K": [406, 218, 90, 42], "600 K": [531, 338, 176, 79], "900 K": [390, 419, 242, 111]}}, "conductivity_over_relaxation_time_1e18_per_ohm_m_s": {"300 K": [0.061, 0.59, 4.6, 27], "600 K": [0.048, 0.47, 4.1, 26], "900 K": [0.044, 0.39, 3.5, 25]}, "conductivity_over_relaxation_time_by_axis_1e18_per_ohm_m_s": {"best conducting": {"300 K": [0.099, 0.95, 7.4, 37], "600 K": [0.077, 0.75, 6.4, 35], "900 K": [0.065, 0.59, 5.3, 33]}, "second": {"300 K": [0.065, 0.63, 4.9, 35], "600 K": [0.053, 0.52, 4.6, 34], "900 K": [0.052, 0.44, 4.2, 32]}, "third": {"300 K": [0.018, 0.18, 1.4, 10], "600 K": [0.015, 0.15, 1.3, 10], "900 K": [0.016, 0.13, 1.2, 9.6]}}, "undoped_seebeck_coefficient_microvolt_per_K": {"600 K": -44, "900 K": -81}, "undoped_seebeck_coefficient_with_scattering_by_density_of_states_microvolt_per_K": {"600 K": 231, "900 K": 99}, "undoped_seebeck_coefficient_by_axis_microvolt_per_K": {"best conducting": {"600 K": -215, "900 K": -179}, "second": {"600 K": 121, "900 K": 24}, "third": {"600 K": 25, "900 K": -55}}, "undoped_conductivity_over_relaxation_time_1e18_per_ohm_m_s": {"600 K": 0.00057, "900 K": 0.022}, "undoped_conductivity_over_relaxation_time_by_axis_1e18_per_ohm_m_s": {"best conducting": {"600 K": 0.00076, "900 K": 0.03}, "second": {"600 K": 0.00068, "900 K": 0.025}, "third": {"600 K": 0.00028, "900 K": 0.011}}, "undoped_carriers_of_each_sign_per_cm3": {"600 K": 5800000000000000.0, "900 K": 2.6e+17}, "fermi_level_below_the_valence_band_top_eV": {"300 K": [-0.06, 0.01, 0.12, 0.36], "600 K": [-0.18, -0.06, 0.09, 0.35], "900 K": [-0.33, -0.16, 0.04, 0.32]}, "conductivity_mass_in_electron_masses": {"300 K": [0.46, 0.48, 0.62, 1.0], "600 K": [0.59, 0.6, 0.69, 1.1], "900 K": [0.72, 0.73, 0.79, 1.1]}, "seebeck_mass_in_electron_masses": {"300 K": [0.5, 0.51, 0.64, 1.1], "600 K": [0.63, 0.64, 0.76, 1.1], "900 K": [0.78, 0.79, 0.87, 1.2]}, "highest_power_factor_over_relaxation_time_1e10_W_per_m_K2_s": {"300 K": 4.2, "600 K": 13, "900 K": 25}, "doping_at_that_power_factor_per_cm3": {"300 K": 3e+20, "600 K": 4e+20, "900 K": 6e+20}, "seebeck_coefficient_at_that_power_factor_microvolt_per_K": {"300 K": 58, "600 K": 102, "900 K": 123}, "with_a_coefficient_of_at_least_100_microvolt_per_K": {"highest_power_factor_over_relaxation_time_1e10_W_per_m_K2_s": {"300 K": 3.3}, "doping_at_that_power_factor_per_cm3": {"300 K": 4e+19}, "seebeck_coefficient_at_that_power_factor_microvolt_per_K": {"300 K": 119}}, "gap_of_these_bands_eV": 0.92}, "structure": {"cell": {"a": 6.645, "b": 3.921, "c": 7.064, "beta": 107.6}, "sites": [["Ca", "1a", 0, 0, 0], ["Sc", "1f", 0, 0.5, 0.5], ["Sc", "1g", 0.5, 0, 0.5], ["Se", "2m", 0.242, 0, 0.7231], ["Se", "2n", 0.2637, 0.5, 0.2692]], "relaxed_in": "r²SCAN+rVV10", "starting_structure": "a calculated one, made by putting other elements into a structure from the Materials Project or the Crystallography Open Database and relaxing it with the learned potential PET-OMat"}, "ground_state": {"method": "r²SCAN+rVV10", "program": "dft", "energy_above_hull_meV_per_atom": 13, "magnetic_order": "none"}, "notes_on_the_results": {"notes": ["The undoped crystal's own electrons and holes change the coefficient by 10 μV/K or more up to 10¹⁸ per cm³ at 900 K, and the second set's often at heavier doping and lower temperature too. Those values hang on the gap, and on giving electrons and holes the same relaxation time. r²SCAN usually makes a gap too narrow. HSE06 gives these bands a gap of 1.42 eV.", "The bands have a gap of 0.92 eV, against a gap of 1.03 eV without spin–orbit coupling.", "Within 0.3 eV of their top, the valence bands have maxima at Γ (one valley) and at Γ (one valley, 0.17 eV lower).", "The undoped values hang on the gap, and the coefficient above all on the assumption that electrons and holes have the same relaxation time. At 600 and 900 K the two sets disagree even in its sign, so the bands alone don't settle it. At 600 K they hold only for a perfect crystal, since a real one's defects can outnumber so few carriers. At 300 K the gap is too wide for the sums to give them.", "The highest power factor is sought among the dopings of 10¹⁷ to 10²¹ per cm³ that give the coefficient the carriers' own sign, and leave the Fermi level within 0.5 eV of the gap. At 300 K its coefficient is under 100 μV/K in size, so the carriers' own conduction of heat would leave a poor thermoelectric.", "The remaining notes are on the crystal's structure and ground state.", "Another structure of this formula, one built by analogy with a form of CaSc₂S₄, in space group Pnma, lies 6 meV per atom below the crystal.", "At its size, the gap in r²SCAN+rVV10 is typically 20 to 40% too narrow, by our tests, and can be under half the real one."]}, "run_times": {"this_property": ["r²SCAN single point, 2 runs (7 atoms): 9 s (54 k-points) and 16 s (240 k-points) on 4 vCPUs (AMD EPYC).", "r²SCAN single point with band energies, 2 runs (7 atoms, 54 k-points): 11 s (bands at 5 k-points) and 21 s (bands at 127 k-points) on 4 vCPUs (AMD EPYC).", "r²SCAN+SOC single point with band energies, 3 runs (7 atoms, 54 k-points): from 16 s (bands at 72 k-points) to 28 s (bands at 160 k-points) on 16 vCPUs (AMD EPYC), summing to 63 s.", "BoltzTraP2, band interpolation and Boltzmann transport (7 atoms, 6 bands, 321 irreducible k-points): 4 s on 4 vCPUs (Intel Xeon).", "BoltzTraP2, band interpolation and search for valleys (7 atoms, 6 bands, 321 irreducible k-points): 3 s on 4 vCPUs (Intel Xeon).", "Together these used 21 vCPU-minutes."]}}